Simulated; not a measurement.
{"formula": "Ca2FeAlPO3", "space_group": "P4/nmm", "property": "Bader charges", "method": {"name": "r²SCAN, with Bader's analysis of the density", "program": "our DFT code", "known_error": "In our tests on over 100 crystals, our DFT code's and VASP's mean charges of an element differed by 0.01 e in the median, and by about 0.3 e at most, in perchlorates, where our DFT code's match a calculation with all the electrons."}, "notes": ["Sites are numbered by element in the order of the structure's list, and are given only where an element's atoms differ by 0.05 e or more.", "A Bader charge is not an oxidation state: in a salt it's usually smaller, and in an alloy it also counts how the atoms share the space.", "Our own script averages the atoms' charges, and gives any maximum of the density on a bond between two like atoms of a non-metal or metalloid to those atoms.", "Electrons between the atoms, as in an electride, count as an atom's unless the density has a maximum there.", "The remaining notes are on the crystal's structure and ground state.", "In square sheets of Fe in tetrahedra, r²SCAN gives moments that are too large, and often a gap. Real crystals with such sheets are mostly metals, with smaller moments or, as in FeSe and LiFeAs, no magnetic order.", "r²SCAN can give a metal moments that are too large, or that the real one lacks, and can choose the wrong order."], "caution": "The crystal's structure or ground state is in some doubt; see the notes after the results.", "values": {"mean_charges_e": {"Ca": 1.55, "Fe": 0.45, "Al": 2.57, "P": -1.18, "O": -1.64}, "charges_of_unlike_sites_e": {"Ca1": 1.51, "Ca2": 1.58}, "mean_basin_volumes_Å3": {"Ca": 11.7, "Fe": 11.4, "Al": 3.4, "P": 22.2, "O": 14.0}}, "structure": {"origin_choice": 2, "cell": {"a": 3.694, "c": 15}, "sites": [["Ca", "2c", 0.25, 0.25, 0.1929], ["Ca", "2c", 0.25, 0.25, 0.4169], ["Fe", "2a", 0.75, 0.25, 0], ["Al", "2c", 0.25, 0.25, 0.6869], ["P", "2c", 0.25, 0.25, 0.9121], ["O", "2c", 0.25, 0.25, 0.5673], ["O", "4f", 0.75, 0.25, 0.2919]], "relaxed_in": "r²SCAN", "starting_structure": "a calculated one from the Materials Cloud three-dimensional crystals database, as copied in the data set Massive Atomic Diversity"}, "ground_state": {"method": "r²SCAN", "program": "our DFT code", "energy_above_hull_meV_per_atom": 0, "magnetic_order": "antiferromagnetic"}, "notes_on_the_results": {"notes": ["The remaining notes are on the crystal's structure and ground state.", "In its magnetic order, a distortion strains the crystal by up to 0.3%, which is averaged out in the structure that is given."]}, "run_times": {"this_property": ["Our DFT code, r²SCAN single point with Bader charges (32 atoms, 100 k-points, spin-polarised): 29 s on 16 vCPUs (AMD EPYC)."]}}